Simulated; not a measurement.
{"formula": "Rb2Na4P6O18·6H2O", "space_group": "P-1", "property": "spin–orbit splittings at the band edges", "method": {"name": "r²SCAN with spin–orbit coupling", "program": "dft", "known_error": "In our tests on 11 semiconductors with no atom heavier than tellurium, r²SCAN's split-off energies were typically 5% under the measured ones (in Carrier and Wei, arXiv:cond-mat/0403409), while its gaps are usually too narrow, and its spin splittings have had only one test against measurement (Sakano et al., arXiv:1205.3005)."}, "notes": ["The bands, and so the gap, were made self-consistent with spin–orbit coupling, with no atom moved.", "The crystal has an inversion, which with time reversal keeps every level twofold, so no band's spins are split.", "Coordinates of k are in the reciprocal axes of the conventional cell.", "The remaining notes are on the crystal's structure and ground state.", "The gap in r²SCAN is typically 20 to 30% too narrow, by our tests."], "values": {"r²SCAN_gap_without_the_coupling_eV": 5.9, "r²SCAN_gap_with_the_coupling_eV": 5.9, "valence_top_at": "near k = (−0.46, 0.08, 0.38)", "conduction_bottom_at": "Γ", "valence_spin_splitting_meV": 0, "valence_spin_splitting_coefficient_α_eV_Å": 0, "conduction_spin_splitting_meV": 0, "conduction_spin_splitting_coefficient_α_eV_Å": 0}, "structure": {"cell": {"a": 7.542, "b": 8.612, "c": 9.719, "alpha": 66.01, "beta": 85.41, "gamma": 78.2}, "sites": [["Rb", "2i", 0.2523, 0.1475, 0.3828], ["Na", "2i", 0.1451, 0.471, 0.8582], ["Na", "2i", 0.4668, 0.2266, 0.7102], ["H", "2i", 0.1122, 0.3798, 0.6033], ["H", "2i", 0.1699, 0.5594, 0.5364], ["H", "2i", 0.2907, 0.0998, 0.0319], ["H", "2i", 0.3273, 0.7449, 0.5848], ["H", "2i", 0.4387, 0.2085, -0.0049], ["H", "2i", 0.5003, 0.3908, 0.3869], ["P", "2i", 0.0767, 0.8619, 0.2397], ["P", "2i", 0.2432, 0.8725, 0.7989], ["P", "2i", 0.2596, 0.6145, 0.1172], ["O", "2i", 0.022, 0.7701, 0.3993], ["O", "2i", 0.0853, 0.7344, 0.1543], ["O", "2i", 0.09, 0.9952, 0.8535], ["O", "2i", 0.1565, 0.7735, 0.7368], ["O", "2i", 0.1839, 0.4813, 0.0926], ["O", "2i", 0.1943, 0.4458, 0.6189], ["O", "2i", 0.2427, 0.9389, 0.2088], ["O", "2i", 0.334, 0.7456, 0.9614], ["O", "2i", 0.3363, 0.1945, 0.9503], ["O", "2i", 0.3821, 0.972, 0.7096], ["O", "2i", 0.406, 0.5659, 0.2289], ["O", "2i", 0.4381, 0.7162, 0.5347]], "relaxed_in": "r²SCAN", "starting_structure": "a calculated one from the Materials Project"}, "ground_state": {"method": "r²SCAN", "program": "dft", "energy_above_hull_meV_per_atom": 34, "magnetic_order": "none"}, "notes_on_the_results": {"notes": ["Without the coupling, neither edge is a threefold level that lies clear of the other bands, so no split-off energy is given."]}, "run_times": {"this_property": ["r²SCAN+SOC single point with band energies (48 atoms, 18 k-points, with a search for the band edges over many further k-points): 32 s on 16 vCPUs (AMD EPYC)."]}}